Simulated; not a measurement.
{"property": "adsorption energy", "adsorbate": "aniline", "adsorbate_name": "aniline", "adsorbate_formula": "C6H7N", "surface": "bare Pd(111)", "series": ["Adsorption of aniline on the close-packed faces of bare metals, changing the metal"], "definition": "The energy of the slab with one adsorbate, less those of the relaxed clean slab and the free adsorbate, so that a negative one means binding. It has no zero-point, thermal or spin–orbit term.", "method": "Plane-wave PAW DFT, with a dipole correction and Gaussian smearing of 0.2 eV, extrapolated to none. r²SCAN+rVV10 relaxed the slabs at a cutoff of 570 eV with a shifted 2×2 mesh, and their energies are single points with a shifted 3×3 mesh. rev-vdW-DF2 and vdW-DF2 each relaxed the lowest structure and its references again, with no search of its own (so a looser form may be lower in it) and with the slab scaled to its own lattice, at 510 eV (570 for vdW-DF2). The free adsorbate is in a box, at Γ with 0.01 eV of smearing, relaxed from a conformer that the learned potential OrbMol chose. The DFT code's cutoffs are the middle of a smooth edge, and its single points have its search for lower electronic states. The slab's runs have no spin, though r²SCAN+rVV10 would lower the clean one's free energy at this smearing by 0.43 eV by making it magnetic, which is probably an artefact.", "slab": "The slab was cut from the bulk crystal, with 4 atomic layers. The lowest 2 are held at the bulk's places. Its cell has 64 Pd, and one adsorbate on one side, which is 0.95 per nm².", "search": "The learned potential PET-MAD with D3 and another learned potential proposed poses from 240 starts and 56 further moves. DFT took a few steps in 10 trials, and went on to relax 2. The search was for the whole molecule, and didn't look for its reactions, whose products may lie much lower. Starts were put in contact, so a barrier may lie between the gas and a structure here.", "known_errors": "Against 16 measured energies of NH₃ and small organic molecules on Cu, Ag, Au and Pt, r²SCAN+rVV10 failed our check. It missed them by 0.22 eV on average (31% of their mean), always binding too strongly, and changes between like cases by 0.22 eV (42%). The other methods' errors in the energies were 11% in rev-vdW-DF2, 34% in vdW-DF2 and 55% in RPBE (4 cases). Against the RPA on its own structures, on Cu, Ru, Mo and TiN, r²SCAN+rVV10 bound molecules more strongly by 0.42 eV on average (44%, in 38 cases), and atoms and radicals by 0.45 eV (12%, in 17). rev-vdW-DF2 did so by 21% and 13%. In 70 random cases, two searches that were at least as thorough as this one differed by over 0.05 eV in five (by up to 1.2 eV, or about 50%), and in a sixth only one of them found a minimum with the molecule whole. So a lower structure is missed in a few per cent or more. In 25 cases, 1.3 to 2 times the area moved the energy by 0.02 eV on average (1%), and 0.19 at most. On ten metallic faces two more held layers moved CO's and O's energies by 0.06 eV on average (2%), and by 0.13 at most.", "adsorption_energy_eV": {"r²SCAN+rVV10": -2.65, "rev-vdW-DF2": -2.22, "vdW-DF2": -0.93}, "agreement": "The 3 functionals agree on the sign. They span 1.72 eV, or 65% of r²SCAN+rVV10's value.", "log10_of_the_desorption_rate_per_s": {"about": "Only an estimate, which takes the binding energy for the barrier. Its prefactor of 1e16 per second is assumed, and could be off by two or three powers of ten. Each 0.1 eV of error in the energy is about another, and r²SCAN+rVV10 mostly binds too strongly, so the true rate is probably higher, and may lie outside the range. A reaction may come first.", "150 °C": {"r²SCAN+rVV10": -16, "range_over_the_functionals": [-16, 5]}, "300 °C": {"r²SCAN+rVV10": -7, "range_over_the_functionals": [-7, 8]}}, "in_r²SCAN+rVV10": {"geometry": {"about": "A bond here is a distance within 0.4 Å of the sum of two covalent radii, or 0.3 Å with H.", "binding": "6 of its C are each bonded to 1 Pd of the surface.", "bonds_to_the_surface": {"adsorbate C (which had bonds to 2 C and 1 H) to surface Pd": {"ang": [2.17, 2.17, 2.18, 2.19, 2.21], "bond_index_ICOBI": [0.41, 0.4, 0.3, 0.29, 0.27]}, "adsorbate C (which had bonds to 2 C and 1 N) to surface Pd": {"ang": [2.33], "bond_index_ICOBI": [0.2]}}, "height_of_its_lowest_C_over_the_outermost_Pd_ang": 2.08, "its_most_changed_bonds_free_and_adsorbed_ang": {"C–C": [[1.386, 1.449], [1.386, 1.449], [1.399, 1.453], [1.39, 1.443]], "C–N": [[1.39, 1.371]]}, "largest_move_in_the_slab_but_for_H_ang": {"Pd": 0.14}, "shortest_distance_to_its_periodic_images_ang": 5.63}, "parts_of_the_energy_eV": {"straining_the_slab": 0.15, "straining_the_adsorbate": 1.08, "between_its_periodic_images_without_the_slab": 0.0, "joining_the_two_in_those_shapes": -3.88}, "rVV10's_term_within_the_whole_eV": -0.78, "bader_charges_e": {"net_on_the_adsorbate's_atoms": 0.14, "at_its_closest_bonds_before_and_after": {"adsorbate C (which had bonds to 2 C and 1 H)": [-0.02, -0.05], "adsorbate C (which had bonds to 2 C and 1 N)": [0.42, 0.45], "surface Pd": [-0.03, 0.05]}}, "dipole_of_the_free_adsorbate_debye": 1.7, "work_function_clean_and_covered_eV": [5.33, 4.17], "d_band_centre_of_the_clean_site_from_the_fermi_level_eV": {"Pd": -1.82}, "other_relaxed_structures": [{"binding": "6 of its C are each bonded to 1 Pd of the surface; its N is bonded to 1 Pd of the surface.", "closest_bonds": ["adsorbate C (which had bonds to 2 C and 1 H) to surface Pd, 2.14 Å", "adsorbate C (which had bonds to 2 C and 1 H) to surface Pd, 2.17 Å"], "energy_from_the_same_zero_eV": -2.64}], "structure": {"about": "In Å, from the slab's nearest atom, with z along the outward normal.", "cell_ang": [[11.004, 0.0, 0.0], [-5.502, 9.529, 0.0], [0.0, 0.0, 28.0]], "adsorbate": ["N -2.31 0.89 2.58", "C -1.22 1.58 2.11", "C 0.04 0.87 1.98", "C 1.24 1.68 2.00", "C 1.20 3.10 2.00", "C -0.06 3.80 1.97", "C -1.27 3.01 2.00", "H -2.32 -0.11 2.39", "H -3.21 1.32 2.44", "H 0.09 -0.10 2.49", "H 2.17 1.18 2.28", "H 2.09 3.65 2.28", "H -0.10 4.79 2.42", "H -2.19 3.50 2.32"], "nearest_atoms_of_the_slab": ["Pd 0.00 0.00 0.00", "Pd -0.01 4.71 -0.01", "Pd -1.46 2.37 -0.08", "Pd 1.46 2.35 -0.07", "Pd -2.79 -0.05 -0.17", "Pd 2.79 4.78 -0.15", "Pd 2.79 -0.05 -0.14", "Pd -2.79 4.78 -0.15", "Pd -4.17 2.38 -0.14", "Pd 4.17 2.37 -0.14", "Pd -1.38 -2.39 -0.13", "Pd -1.37 7.12 -0.12", "Pd -5.50 -0.03 -0.13", "Pd 1.38 -2.39 -0.12", "Pd 1.37 7.12 -0.13"]}}, "as_the_other_functionals_relaxed_it": {"rev-vdW-DF2": {"lattice_longer_by_percent": 0.6, "bond_from_its_C_to_Pd_ang": 2.19}, "vdW-DF2": {"lattice_longer_by_percent": 5.1, "binding": "Its C is near enough to the surface's Pd for a long or partial bond.", "distance_from_its_C_to_Pd_ang": 2.69}}, "orbital_levels_from_the_vacuum_eV": {"about": "An empty level within 1.2 eV of the vacuum is left out.", "r²SCAN+rVV10": {"free_adsorbate": {"highest_filled": -5.13}}}, "runs_below": "They are those on the slab with its adsorbate, and any that ran out of memory. The references' had like inputs, and are left out with their warnings. The first steps were stopped after six on purpose, which the DFT code can call a failure.", "run_times": ["relaxations with a learned potential, and not DFT (78 atoms): 24 s on one shared H100.", "search for poses with the learned potential PET-MAD-S 1.6.0 and D3 (78 atoms): 1,103 s on 16 vCPUs (AMD EPYC).", "r²SCAN+rVV10 first steps from several poses in the DFT code, 3 runs (78 atoms): 563 to 1,157 s each on 8 vCPUs (AMD EPYC).", "r²SCAN+rVV10 relaxation, 2 runs (78 atoms): 295 to 311 s each on 8 vCPUs (AMD EPYC).", "r²SCAN+rVV10 single point, 3 runs (78 atoms): 488 to 889 s each on 8 vCPUs (AMD EPYC).", "rev-vdW-DF2 relaxation (78 atoms): 194 s on 8 vCPUs (AMD EPYC).", "rev-vdW-DF2 single point (78 atoms): 139 s on 8 vCPUs (AMD EPYC).", "vdW-DF2 relaxation (78 atoms): 739 s on 8 vCPUs (AMD EPYC).", "vdW-DF2 single point (78 atoms): 93 s on 16 vCPUs (AMD EPYC)."]}